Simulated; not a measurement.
{"formula": "Fe4Ni3Pt4", "space_group": "Immm", "property": "relaxed structure and formation energy", "method": {"name": "r²SCAN", "program": "dft", "known_error": "On magnetic metals in our tests, it missed measured formation enthalpies by 0.08 eV per atom and volumes by 2% on average. Its competing phases and elements may have used any of our builds. Put on one zero, their energies agreed within 0.13 meV per atom in nine of ten, but about one magnetic run in fifty ended in another state."}, "notes": ["A learned potential took the relaxation's first steps, and DFT finished it. No distortion of lower symmetry was looked for, except any that an order of spins or orbitals brings, so the crystal may be unstable against one.", "The values with spin–orbit coupling rest on a further run, with no atom moved and the spins started along c. All the others leave it out.", "The hull is built from a list of measured and predicted phases of these elements, in the same method. Most of those were relaxed by a learned potential and then loosely by DFT, which in a few left the potential's cell as it was.", "In our tests the cohesive energies of 22 transition metals missed by 0.4 eV per atom on average, and a compound carries its elements' errors in proportion.", "The states at the Fermi level are averaged over about 0.1 eV.", "A label such as Fe1 counts that element's sites, in the structure's order.", "The formation energy is relative to ferromagnetic bcc Fe, ferromagnetic fcc Ni and fcc Pt.", "Our list of phases has no other structure of this formula, so none was compared.", "r²SCAN puts the magnetic metals Cr, Fe and Co too low in energy beside many of their compounds, so one that has been made can seem unstable, most of all where that element is among its competing phases. In our tests, the formation energies of CoSb, Co₂P, Zr₂Co, HfCo₂, FeGe, FeSi and Cr₃Si lay about 0.1 to 0.2 eV per atom above measured ones, but those of Pt's alloys with Cr or Fe (CrPt₃, FePt, FePt₃ and Fe₃Pt) lay about as far below.", "r²SCAN can give a metal moments that are too large, or that the real one lacks, and can choose the wrong order."], "structure": {"cell": {"a": 2.72, "b": 3.531, "c": 29.827}, "sites": [["Fe", "4i", 0, 0, 0.093], ["Fe", "4i", 0, 0, 0.2738], ["Ni", "2a", 0, 0, 0], ["Ni", "4i", 0, 0, 0.3663], ["Pt", "4i", 0, 0, 0.1811], ["Pt", "4i", 0, 0, 0.4538]], "relaxed_in": "r²SCAN", "before_relaxation": {"source": "a calculated one from the Alexandria database", "space_group": "Immm", "cell": {"a": 2.691, "b": 3.651, "c": 29.573}, "sites": [["Fe", "4i", 0, 0, 0.0927], ["Fe", "4i", 0, 0, 0.2736], ["Ni", "2a", 0, 0, 0], ["Ni", "4i", 0, 0, 0.3648], ["Pt", "4i", 0, 0, 0.1819], ["Pt", "4i", 0, 0, 0.4531]]}}, "values": {"formation_energy_eV_per_atom": -0.221, "energy_above_hull_meV_per_atom": 67, "cohesive_energy_eV_per_atom": 5.25, "band_gap_eV": 0.0, "states_at_fermi_level_per_eV_per_atom": 0.66, "unenhanced_sommerfeld_coefficient_mJ_per_K2_per_mol_of_atoms": 1.55, "density_g_per_cm3": 13.67, "volume_Å3_per_atom": 13.02, "magnetic_order": "ferromagnetic", "kind_of_order_is_decided_in_this_method": true, "net_moment_μB_per_formula_unit": 16.03, "formation_energy_with_spin_orbit_eV_per_atom": -0.212, "band_gap_with_spin_orbit_eV": 0.0, "states_at_fermi_level_with_spin_orbit_per_eV_per_atom": 0.71, "dimensions_of_bonding": 3, "is_polar": false, "nearest_neighbours_Å": {"Fe–Ni": 2.54, "Fe–Pt": 2.6, "Ni–Pt": 2.61}, "neighbours": {"Fe1": "5 Ni (4 at 2.54 and 1 at 2.77 Å), 5 Pt at 2.63 Å and 2 Fe at 2.72 Å [cuboctahedron]", "Fe2": "5 Pt (4 at 2.60 and 1 at 2.77 Å), 6 Fe (4 at 2.64 and 2 at 2.72 Å) and 1 Ni at 2.76 Å [cuboctahedron]", "Ni1": "8 Pt at 2.62 Å, 2 Ni at 2.72 Å and 2 Fe at 2.77 Å [cuboctahedron]", "Ni2": "5 Fe (4 at 2.54 and 1 at 2.76 Å), 5 Pt (1 at 2.61 and 4 at 2.64 Å) and 2 Ni at 2.72 Å [cuboctahedron]", "Pt1": "6 Fe (4 at 2.60, 1 at 2.63 and 1 at 2.77 Å), 4 Ni at 2.64 Å and 2 Pt at 2.72 Å [cuboctahedron]", "Pt2": "5 Ni (1 at 2.61 and 4 at 2.62 Å), 4 Fe at 2.63 Å and 3 Pt (2 at 2.72 and 1 at 2.76 Å) [cuboctahedron]"}, "lowest_mixture_of_other_formulas": [{"formula": "FeNi2Pt", "space_group": "P4/mmm", "share_of_atoms": 0.545, "formation_energy_eV_per_atom": -0.242, "structure_is_from": "Alexandria"}, {"formula": "FePt", "space_group": "P4/mmm", "share_of_atoms": 0.455, "formation_energy_eV_per_atom": -0.341, "structure_is_from": "the Materials Project"}], "energy_above_that_mixture_meV_per_atom": 67}, "run_times": {"relaxation_and_ground_state": ["The learned potential PET-OMat, first guess at the structure, which DFT may not use (11 atoms): 9 s on 4 vCPUs (Intel Xeon).", "r²SCAN single point, 7 runs (11 atoms): from 15 s (81 k-points, spin-polarised) to 70 s (320 k-points, spin-polarised, light settings) on 4 vCPUs (AMD EPYC), summing to 3.8 min.", "r²SCAN single point, 22 runs (spin-polarised): from 12 s (11 atoms, 400 k-points, light settings) to 1.8 min (22 atoms, 200 k-points, light settings) on 16 vCPUs, summing to 16 min.", "r²SCAN relaxation, 3 runs (spin-polarised): from 21 s (11 atoms, 320 k-points, 6 steps) to 38 s (22 atoms, 132 k-points, 5 steps) on 16 vCPUs (AMD EPYC), summing to 95 s.", "r²SCAN single point with band energies (11 atoms, 648 k-points, bands at 334 k-points, spin-polarised): 30 s on 16 vCPUs (AMD EPYC).", "r²SCAN single point with density of states (11 atoms, 121 k-points, 968-point k-mesh for the density of states, spin-polarised): 22 s on 16 vCPUs (AMD EPYC).", "r²SCAN+SOC single point with density of states (11 atoms, 121 k-points, 968-point k-mesh for the density of states): 73 s on 16 vCPUs (Intel Xeon).", "Together these used 5.6 vCPU-hours."]}}